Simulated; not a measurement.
{"formula": "YAuSi", "space_group": "P6_3/mmc", "property": "phonon spectrum", "method": {"name": "harmonic phonons by finite displacements in r²SCAN", "program": "Our DFT code for the forces and phonopy 4.13 for the interpolation, with our own scripts for the force constants and sums", "known_error": "In our tests of r²SCAN, 11 of 136 crystals with a measured structure had an imaginary mode, and in 7 crystals whose lowest mode was at 20i to 73i cm⁻¹, VASP's lay within 9 cm⁻¹ of it."}, "notes": ["The force constants are from frozen waves at 8 distinct wavevectors, on a superlattice that is at least 15 Å across. The softest waves were calculated again with more k-points.", "The electrons are smeared by 0.15 eV, which weakens any anomaly that comes from the Fermi surface.", "The zone's boundary is listed only where a wave doubles the cell.", "In a metal an imaginary mode can depend on the functional: in our test on a compound without moments, one of about 70i cm⁻¹ in r²SCAN was a real 75 in PBEsol.", "The k-points can move a metal's low modes far: in our tests a denser mesh raised one by half in one metal, and made a large imaginary one real in another.", "The dispersion's lines are in the reciprocal axes of the conventional cell, and run from Γ up to the wave that doubles the primitive cell. A point with * is interpolated, which is least sure for the lowest branches, and can make a real mode imaginary.", "A negative frequency is an imaginary one.", "The values leave out spin–orbit coupling.", "The remaining notes are on the crystal's structure and ground state.", "A measured crystal that otherwise matches it is reported with a distortion to a lower symmetry, which the calculated one lacks."], "caution": "Some of these results are doubtful; see the notes after them.", "values": {"has_imaginary_modes": true, "most_imaginary_frequency_cm-1": -19, "most_imaginary_at": "Γ", "highest_frequency_cm-1": 366, "optical_frequencies_at_gamma_cm-1": [-19, 56, 70, 70, 116, 116, 124, 124, 154, 166, 181, 318, 318, 324, 324], "frequencies_at_zone_boundary_cm-1": {"A": [48, 48, 48, 48, 48, 48, 104, 104, 121, 121, 121, 121, 194, 194, 324, 324, 324, 324], "M": [56, 71, 75, 76, 104, 110, 114, 115, 120, 120, 128, 137, 148, 158, 346, 353, 355, 358], "L": [60, 60, 76, 76, 109, 109, 111, 111, 129, 129, 132, 132, 145, 145, 350, 350, 355, 355]}, "dispersion_cm-1": {"(ζ, 0, 0)": {"ζ = 0": [-19, 0, 0, 0, 56, 70, 70, 116, 116, 124, 124, 154, 166, 181, 318, 318, 324, 324], "ζ = 1/8*": [26, 31, 44, 55, 59, 72, 80, 114, 116, 123, 126, 153, 165, 181, 323, 323, 329, 329], "ζ = 1/4": [47, 55, 60, 75, 82, 93, 99, 114, 115, 120, 129, 147, 160, 178, 333, 335, 341, 341], "ζ = 3/8*": [55, 66, 69, 76, 104, 105, 111, 116, 117, 119, 134, 134, 152, 167, 343, 349, 350, 353], "ζ = 1/2": [56, 71, 75, 76, 104, 110, 114, 115, 120, 120, 128, 137, 148, 158, 346, 353, 355, 358]}, "(ζ, ζ, 0)": {"ζ = 0": [-19, 0, 0, 0, 56, 70, 70, 116, 116, 124, 124, 154, 166, 181, 318, 318, 324, 324], "ζ = 1/6*": [53, 60, 65, 80, 90, 97, 103, 113, 119, 121, 128, 144, 157, 176, 335, 338, 346, 347], "ζ = 1/4": [61, 64, 86, 88, 102, 110, 111, 118, 123, 126, 134, 136, 145, 163, 341, 344, 361, 361], "ζ = 1/3*": [64, 64, 94, 97, 103, 103, 115, 120, 120, 134, 137, 137, 149, 149, 343, 343, 366, 366], "ζ = 1/2": [56, 71, 75, 76, 104, 110, 114, 115, 120, 120, 128, 137, 148, 158, 346, 353, 355, 358]}, "(0, 0, ζ)": {"ζ = 0": [-19, 0, 0, 0, 56, 70, 70, 116, 116, 124, 124, 154, 166, 181, 318, 318, 324, 324], "ζ = 1/8*": [13, 13, 13, 28, 56, 69, 69, 117, 117, 124, 124, 156, 158, 189, 318, 318, 325, 325], "ζ = 1/4*": [26, 26, 28, 55, 60, 64, 64, 118, 118, 123, 123, 139, 169, 197, 320, 320, 325, 325], "ζ = 3/8*": [37, 37, 40, 53, 57, 57, 84, 119, 119, 122, 122, 122, 183, 199, 322, 322, 325, 325], "ζ = 1/2": [48, 48, 48, 48, 48, 48, 104, 104, 121, 121, 121, 121, 194, 194, 324, 324, 324, 324]}}, "density_of_states": {"bin_width_cm-1": 20, "percent_of_modes": [0, 1, 8, 12, 7, 19, 18, 9, 3, 1, 0, 0, 0, 0, 0, 0, 7, 13, 2], "percent_imaginary": "<0.1"}, "mean_frequency_cm-1": null, "zero_point_energy_meV_per_atom": null, "vibrational_entropy_J_per_K_mol_atoms": null, "isochoric_heat_capacity_J_per_K_mol_atoms": null}, "structure": {"cell": {"a": 4.247, "c": 7.947}, "sites": [["Y", "2a", 0, 0, 0], ["Au", "2c", "1/3", "2/3", 0.25], ["Si", "2d", "1/3", "2/3", 0.75]], "relaxed_in": "r²SCAN", "starting_structure": "a measured one from the Crystallography Open Database"}, "ground_state": {"method": "r²SCAN", "program": "our DFT code", "energy_above_hull_meV_per_atom": 0, "magnetic_order": "none"}, "notes_on_the_results": {"notes": ["There are imaginary modes at 1 of the 8 wavevectors that were calculated. The lowest calculated mode is 19i cm⁻¹ at Γ. It has 58% of its kinetic energy on Si, 28% on Au and 13% on Y, and moves the atoms mostly along c. Si moves furthest. So the crystal, as calculated, would probably distort at 0 K, unless zero-point motion prevents it. Heat can make such a structure stable, which harmonic phonons can't show.", "The sums over the modes don't count as values, since they need every mode to be real. With every imaginary mode taken as a real one of the same size, the sums over the zone give a mean frequency of 161 cm⁻¹, a zero-point energy of 29.9 meV per atom, and at 298 K an entropy of 36.8 and a heat capacity of 23.3 J/(K·mol of atoms). The lowest gap in the spectrum runs from 199 to 318 cm⁻¹.", "The remaining notes are on the crystal's structure and ground state.", "The crystal's relaxation began in space group P6_3mc with 6 atoms in the primitive cell, and ended within 0.03 Å of the higher symmetry of space group P6_3/mmc."]}, "run_times": {"this_property": ["Our DFT code, r²SCAN single point, 2 runs (6 atoms): 18 s (1,152 k-points) and 24 s (2,560 k-points) on 4 vCPUs (AMD EPYC).", "Our DFT code, r²SCAN single point, 33 runs: from 19 s (6 atoms, 1,152 k-points) to 3.3 min (24 atoms, 288 k-points) on 16 vCPUs, summing to 37 min.", "phonopy, phonon spectrum and thermal properties from given force constants (6 atoms): 2 s on 4 vCPUs (Intel Xeon).", "phonopy, phonon density of states from given force constants (6 atoms): 1 s on 4 vCPUs (Intel Xeon).", "phonopy, phonon dispersion from given force constants (6 atoms): 2 s on 4 vCPUs (Intel Xeon).", "Together these used 9.9 vCPU-hours."]}}